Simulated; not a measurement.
{"formula": "Ca(N3)2", "space_group": "Fddd", "property": "phonon spectrum", "method": {"name": "harmonic phonons by finite displacements in r²SCAN", "program": "The DFT code for the forces and phonopy 4.13 for the interpolation, with our own scripts for the force constants and sums", "known_error": "In our tests of r²SCAN on insulators without moments, the highest optical frequency at Γ, without any longitudinal shift, was typically 1.3% from the measured one (91 crystals) and the entropy at 298 K 1.2% (62), with nine in ten within about 6 and 4%, but one soft polar mode was 30% too low."}, "notes": ["The force constants are from frozen waves at 5 distinct wavevectors, on a superlattice that is at least 11 Å across.", "The LO–TO splitting is from Born charges and ε∞ found by perturbation theory with r²SCAN.", "The optical frequencies at Γ are without the shift of the longitudinal modes.", "The sums over the modes are given whether or not the crystal survives to each temperature, and leave out anharmonicity and thermal expansion.", "An instability between the calculated wavevectors could be missed, as could a weak one to a uniform strain.", "The Debye temperature is that of a Debye spectrum with the same mean frequency, and can lie far from the usual one, which rests on the sound waves.", "The dispersion's lines are in the reciprocal axes of the conventional cell, and run from Γ up to the wave that doubles the primitive cell. A point with * is interpolated, which is least sure for the lowest branches, and can make a real mode imaginary. At ζ = 0 the longitudinal modes have their shift for that direction.", "Wavevectors q are in the reciprocal axes of the conventional cell. After ≡ comes the shortest equivalent one.", "The remaining notes are on the crystal's structure and ground state.", "r²SCAN makes azides too stable beside N₂. So an azide can seem stable though the real one would release energy by giving off N₂.", "The gap in r²SCAN is typically 20 to 30% too narrow, by our tests."], "caution": "The crystal's structure or ground state is in some doubt; see the notes after the results.", "values": {"has_imaginary_modes": false, "highest_frequency_cm-1": 2258, "optical_frequencies_at_gamma_cm-1": [63, 68, 133, 163, 163, 166, 170, 178, 184, 193, 199, 200, 215, 216, 216, 221, 232, 232, 254, 260, 263, 265, 309, 652, 653, 653, 656, 669, 672, 673, 674, 1404, 1404, 1412, 1413, 2110, 2166, 2182, 2190], "highest_longitudinal_frequency_at_gamma_cm-1": 2258, "frequencies_at_zone_boundary_cm-1": {"q = (0, 0, 1)": [69, 69, 83, 83, 134, 134, 144, 144, 166, 166, 185, 185, 186, 186, 204, 204, 207, 207, 230, 230, 242, 242, 278, 278, 303, 303, 652, 652, 657, 657, 671, 671, 673, 673, 1404, 1404, 1412, 1412, 2131, 2131, 2192, 2192], "q = (1/2, 1/2, 1/2)": [83, 94, 100, 112, 118, 127, 138, 148, 169, 178, 182, 183, 187, 201, 205, 209, 218, 224, 231, 232, 248, 255, 261, 262, 275, 297, 652, 655, 657, 664, 665, 669, 671, 674, 1407, 1408, 1408, 1409, 2127, 2168, 2173, 2244], "q = (0, 1, 0)": [83, 83, 128, 128, 140, 140, 159, 159, 163, 163, 177, 177, 207, 207, 211, 211, 217, 217, 222, 222, 240, 240, 246, 246, 289, 289, 654, 654, 663, 663, 666, 666, 671, 671, 1408, 1408, 1409, 1409, 2148, 2148, 2210, 2210], "q = (1, 0, 0) ≡ (0, 1, 1)": [100, 100, 120, 120, 148, 148, 169, 169, 174, 174, 178, 178, 182, 182, 201, 201, 210, 210, 230, 230, 247, 247, 249, 249, 283, 283, 657, 657, 664, 664, 664, 664, 669, 669, 1408, 1408, 1408, 1408, 2147, 2147, 2198, 2198]}, "dispersion_cm-1": {"(ζ, 0, 0)": {"ζ = 0": [0, 0, 0, 63, 68, 133, 163, 163, 166, 170, 178, 184, 193, 200, 211, 215, 216, 216, 232, 232, 254, 260, 263, 265, 309, 327, 653, 653, 655, 656, 669, 672, 673, 674, 1404, 1405, 1412, 1413, 2110, 2166, 2190, 2258], "ζ = 1/2*": [81, 95, 105, 112, 128, 137, 144, 150, 161, 173, 174, 185, 189, 192, 203, 208, 212, 221, 235, 243, 247, 249, 257, 266, 285, 296, 655, 656, 657, 657, 668, 670, 671, 672, 1404, 1405, 1410, 1414, 2136, 2145, 2182, 2251], "ζ = 1": [100, 100, 120, 120, 148, 148, 169, 169, 174, 174, 178, 178, 182, 182, 201, 201, 210, 210, 230, 230, 247, 247, 249, 249, 283, 283, 657, 657, 664, 664, 664, 664, 669, 669, 1408, 1408, 1408, 1408, 2147, 2147, 2198, 2198]}, "(0, ζ, 0)": {"ζ = 0": [0, 0, 0, 63, 68, 134, 163, 163, 166, 170, 178, 184, 193, 199, 215, 216, 216, 221, 224, 232, 232, 260, 263, 265, 309, 323, 652, 653, 656, 658, 669, 672, 673, 674, 1404, 1405, 1412, 1413, 2110, 2166, 2182, 2244], "ζ = 1/2*": [42, 76, 86, 105, 109, 154, 156, 157, 168, 180, 181, 183, 183, 186, 200, 214, 220, 220, 228, 228, 236, 250, 252, 258, 298, 313, 653, 656, 656, 661, 670, 670, 671, 673, 1406, 1407, 1409, 1410, 2121, 2173, 2179, 2236], "ζ = 1": [83, 83, 128, 128, 140, 140, 159, 159, 163, 163, 177, 177, 207, 207, 211, 211, 217, 217, 222, 222, 240, 240, 246, 246, 289, 289, 654, 654, 663, 663, 666, 666, 671, 671, 1408, 1408, 1409, 1409, 2148, 2148, 2210, 2210]}, "(0, 0, ζ)": {"ζ = 0": [0, 0, 0, 63, 68, 133, 163, 163, 166, 170, 178, 193, 199, 200, 215, 216, 216, 221, 232, 232, 239, 254, 260, 263, 300, 309, 652, 653, 653, 662, 669, 672, 673, 674, 1404, 1405, 1412, 1413, 2110, 2166, 2182, 2190], "ζ = 1/2*": [42, 47, 68, 77, 94, 108, 159, 163, 174, 175, 182, 186, 193, 201, 202, 205, 209, 212, 231, 238, 241, 242, 270, 274, 301, 307, 652, 653, 654, 661, 669, 672, 673, 674, 1404, 1404, 1412, 1413, 2116, 2150, 2190, 2191], "ζ = 1": [69, 69, 83, 83, 134, 134, 144, 144, 166, 166, 185, 185, 186, 186, 204, 204, 207, 207, 230, 230, 242, 242, 278, 278, 303, 303, 652, 652, 657, 657, 671, 671, 673, 673, 1404, 1404, 1412, 1412, 2131, 2131, 2192, 2192]}}, "density_of_states": {"bin_width_cm-1": 200, "percent_of_modes": [34, 28, 0, 19, 0, 0, 0, 10, 0, 0, 7, 2]}, "mean_frequency_cm-1": 585, "mean_frequency_by_element_cm-1": {"Ca": 188, "N": 651}, "debye_temperature_of_the_mean_frequency_K": 1122, "widest_gap_cm-1": 730, "branch_groups": [{"branches": 26, "range_cm-1": [0, 327], "kinetic_energy_percent": {"N": 77, "Ca": 23}}, {"branches": 8, "range_cm-1": [652, 674], "kinetic_energy_percent": {"N": 100}}, {"branches": 4, "range_cm-1": [1404, 1414], "kinetic_energy_percent": {"N": 100}}, {"branches": 4, "range_cm-1": [2110, 2258], "kinetic_energy_percent": {"N": 100}}], "zero_point_energy_meV_per_atom": 108.8, "vibrational_free_energy_meV_per_atom": {"50 K": 109, "100 K": 107, "200 K": 97, "298 K": 81, "600 K": -1, "1000 K": -159}, "vibrational_entropy_J_per_K_mol_atoms": {"50 K": 1.1, "100 K": 5.1, "200 K": 13.1, "298 K": 19.2, "600 K": 32.2, "1000 K": 43.2}, "isochoric_heat_capacity_J_per_K_mol_atoms": {"50 K": 3.0, "100 K": 8.7, "200 K": 14.1, "298 K": 16.6, "600 K": 20.4, "1000 K": 22.6}, "isochoric_specific_heat_at_298_K_J_per_g_K": 0.937, "mean_on_site_force_constant_N_per_m": {"Ca": 94, "N": 715}, "rms_displacement_along_one_axis_at_298_K_Å": {"Ca": 0.096, "N": 0.119}, "rms_displacement_along_one_axis_at_0_K_Å": {"Ca": 0.051, "N": 0.068}, "rms_displacement_by_axis_at_298_K_Å": {"Ca": {"a": 0.091, "b": 0.09, "c": 0.107}, "N": {"a": 0.107, "b": 0.116, "c": 0.133}}}, "structure": {"origin_choice": 2, "cell": {"a": 5.909, "b": 11.049, "c": 11.28}, "sites": [["Ca", "8a", 0.125, 0.125, 0.125], ["N", "16g", 0.125, 0.125, 0.4994], ["N", "32h", 0.0261, 0.3065, 0.9986]], "relaxed_in": "r²SCAN", "starting_structure": "a calculated one from the Materials Project"}, "ground_state": {"method": "r²SCAN", "program": "dft", "energy_above_hull_meV_per_atom": 86, "magnetic_order": "none"}, "notes_on_the_results": {"notes": ["The zone's boundary is listed only where a wave doubles the cell. The softest mode there has 77% of its kinetic energy on N and 23% on Ca, and moves the atoms mostly along b. N moves furthest.", "The remaining notes are on the crystal's structure and ground state.", "Learned potentials relaxed some other structures of this formula and put them higher, and DFT didn't calculate them, so one may still be lower."]}, "run_times": {"this_property": ["r²SCAN single point, 13 runs (14 atoms, 4×4×4 k-mesh): 8 to 14 s each on 4 vCPUs (AMD EPYC), summing to 2.7 min.", "r²SCAN single point, 39 runs (28 atoms, 32 k-points): 6 to 13 s each on 16 vCPUs (AMD EPYC), summing to 6.2 min.", "r²SCAN DFPT permittivity and Born charges with their ground state (14 atoms, 45 k-points, further k-points of its own for the field's response): 9 s on 16 vCPUs (AMD EPYC).", "phonopy, phonon spectrum and thermal properties from given force constants (14 atoms): 17 s on 4 vCPUs (Intel Xeon).", "phonopy, phonon density of states from given force constants (14 atoms): 3 s on 4 vCPUs (AMD EPYC).", "phonopy, phonon dispersion from given force constants (14 atoms): 1 s on 4 vCPUs (Intel Xeon).", "Together these used 1.9 vCPU-hours."]}}